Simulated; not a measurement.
{"material": "amorphous SiO₂/largely crystalline HfO₂ with an oxide layer of 50% Sc and 50% Sr", "family": "dipole layers between amorphous silica and largely crystalline hafnia", "design": {"dopant": "Sr", "codopant": "Sc", "share": 50}, "added_cations_1e14_per_cm2": {"Sc": 3.63, "Sr": 3.63}, "method": "Learned potentials made this structure. NEP89 quenched the two films, and PET-MAD relaxed them, and then, with every mass set to 25 u, melted the middle of the stack at 5000 K, held it at 3200 K for 4.5 ps, cooled it to 1400 K in 9 ps and then to 100 K, and relaxed it. r²SCAN at 500 eV (PAW, Γ point, dipole correction) then relaxed it for up to 12 steps, towards 0.12 eV/Å. Atoms tagged 0 stayed where the potentials put them, and those tagged 2 moved as one body. The undoped stacks' and crystalline oxides' values were calculated beforehand in the DFT code, with the same PAW files. A threshold shift is the vacuum step of a blank, which is the same stack with a layer of HfO₂, less this stack's.", "check_against_measurements": "This method missed its check: for six elements, differences between mean shifts were 0.32 V off, where 0.25 was allowed and predicting no change gives 0.44. That supports a large change's direction, and not its size. The other quantities are unchecked. Measured with Sc alone, in other stacks: −0.05 V for a whole film of its oxide, with fixed charge taken out (Adachi et al., ECS Transactions 11(4), 157, 2007). Measured with Sr alone, in other stacks: the most negative of five caps of unknown dose (Kirsch et al., Applied Physics Letters, 2008), whose shifts were 0.25 to 0.6 V in size (Sivasubramani et al., VLSI Symposium 2007).", "limits": "There is no silicon channel, gate metal or fixed charge, and the layer was put at the interface by hand. The potentials have no explicit long-range electrostatics. PET-MAD's energies favour large dipoles more than r²SCAN's do, so it probably exaggerates differences between layers. The slab's free faces can set its gap. The melt's height is fixed by an assumed volume for each oxide, which the added thickness mostly repeats.", "note": "This is one small glass. Its step scatters from glass to glass by 0.6 to 1.2 V, depending on the layer, so only the mean of many is a prediction. A state's shares are as the DFT code divides it among the atoms, and another division would give other shares.", "zero_of_the_shifts": "The blank only adds HfO₂ to HfO₂, which should shift nothing, yet its vacuum step lies 0.26 ± 0.05 V from that of the stack with no layer, for an unknown cause. So the zero of these shifts is unsure by about that much, and those from the blank were mostly more negative than the measured ones.", "threshold_shift_of_all_cells_V": {"mean": -0.715, "standard_error": 0.079, "cells": 128, "mean_from_the_stack_with_no_layer": -0.45}, "r2SCAN": {"vacuum_step_hafnia_less_silica_eV": -1.269, "slab_gap_eV": 4.141, "highest_filled_state_shares": {"O": 0.95, "Si": 0.0, "Hf": 0.03, "Sr": 0.0, "Sc": 0.02}, "lowest_empty_state_shares": {"O": 0.39, "Si": 0.0, "Hf": 0.6, "Sr": 0.0, "Sc": 0.0}, "threshold_shift_V": -0.323, "largest_force_left_eV_per_angstrom": 0.114, "dopants": {"Sc": {"effective_coordination_number": 5.1, "oxygen_bond_angstrom": 2.077, "share_of_its_oxygens_on_Si": 0.06, "share_of_its_oxygens_on_Hf": 0.94}, "Sr": {"effective_coordination_number": 4.95, "oxygen_bond_angstrom": 2.525, "share_of_its_oxygens_on_Si": 0.53, "share_of_its_oxygens_on_Hf": 0.53}}, "Si_O_Si_bridges": 45, "oxygens_on_one_Si": 6, "O_O_bonds": 0}, "structure_from_the_learned_potentials": {"cell_angstrom": [10.5, 10.5, 29.0], "elements": "O O O Si O Si O Si O O O Si Si O Si O Si O O Si O O O Si Si O O O Si Si O Si O Si O Si O Si O Si O O Si O Si O O O O Si O O O O O O O O O O Si O Si O Si O O O O O Si O O O O O Hf O Hf Hf Hf Hf O O O O Hf O O Hf O O Hf O O Hf O O Hf O O O Hf O O O O Hf O Hf Hf O O O Hf O Hf O Hf O Hf O O Hf O O O O O O O O O O Hf Hf O Hf O Hf O O Hf O Sr O Sr O Sc O O Sc O O O O Sc Sr Sr Sc O O", "tags": "000101100101110000010110110111000110101010011011010010101100001101010001111121112211212122222212221121112121221222111212111222212112112122122112111111111111111111", "positions_angstrom": [[5.747, 2.725, 7.711], [1.735, 3.892, 5.742], [0.318, 4.396, 7.888], [6.151, 3.198, 9.208], [6.294, 5.914, 7.571], [4.716, 4.268, 11.627], [1.773, 3.537, 9.824], [0.259, 4.372, 6.261], [9.318, 0.576, 5.48], [9.798, 4.906, 13.123], [5.131, 6.697, 5.475], [9.754, 8.601, 11.137], [0.928, 4.836, 9.342], [3.134, 3.974, 11.931], [8.843, 1.992, 6.14], [10.344, 5.91, 5.858], [7.461, 5.685, 8.673], [9.013, 8.357, 6.12], [1.593, 8.544, 7.844], [6.924, 8.074, 10.614], [6.5, 4.325, 5.52], [5.695, 8.837, 9.845], [0.023, 9.836, 11.93], [5.953, 2.95, 6.122], [1.685, 7.779, 9.24], [6.594, 7.856, 12.186], [3.918, 0.04, 8.707], [10.454, 5.266, 10.569], [10.473, 5.939, 12.109], [4.298, 8.965, 9.046], [9.634, 3.344, 5.651], [9.035, 6.769, 6.322], [1.346, 0.962, 8.513], [2.456, 2.748, 11.062], [3.746, 1.805, 10.77], [6.416, 5.857, 5.941], [0.379, 8.204, 10.045], [2.049, 9.017, 6.362], [6.298, 1.866, 10.114], [10.226, 0.905, 8.544], [7.162, 6.599, 9.97], [4.352, 7.884, 7.814], [3.193, 3.701, 6.47], [1.841, 6.186, 9.093], [5.692, 6.896, 13.212], [0.735, 9.336, 5.504], [3.038, 8.398, 10.008], [5.574, 3.025, 12.283], [9.304, 1.963, 7.71], [5.279, 1.598, 11.394], [8.743, 6.346, 7.895], [9.842, 10.011, 7.817], [1.376, 6.502, 12.682], [4.4, 3.028, 5.557], [8.288, 8.984, 10.534], [3.531, 5.275, 6.951], [5.096, 4.201, 10.015], [5.142, 5.663, 12.281], [7.236, 1.981, 5.805], [2.794, 10.474, 6.469], [9.833, 9.723, 6.217], [7.792, 6.409, 5.367], [10.404, 0.995, 11.666], [9.843, 1.075, 10.125], [3.943, 6.858, 6.577], [1.362, 1.745, 11.727], [7.516, 4.09, 8.99], [9.502, 7.296, 12.032], [2.828, 7.73, 5.764], [3.059, 2.506, 7.592], [2.815, 0.906, 7.822], [5.423, 0.264, 12.183], [9.171, 10.055, 15.833], [5.621, 2.778, 19.971], [7.482, 1.605, 14.664], [0.522, 7.997, 17.809], [0.426, 5.565, 23.203], [8.767, 5.311, 16.294], [9.731, 1.222, 14.953], [0.525, 1.513, 19.546], [2.177, 8.23, 22.098], [7.425, 5.566, 23.203], [9.142, 2.39, 19.887], [9.252, 7.967, 19.919], [7.427, 6.818, 21.619], [9.59, 2.954, 15.882], [9.175, 8.229, 22.101], [0.575, 5.256, 17.661], [7.424, 4.094, 21.815], [5.673, 2.978, 22.105], [0.425, 9.345, 21.815], [9.174, 4.418, 23.63], [7.427, 0.314, 23.209], [7.423, 1.568, 21.627], [4.077, 5.335, 18.222], [0.426, 0.313, 23.209], [5.68, 9.667, 23.63], [2.176, 4.416, 23.632], [2.263, 4.153, 18.214], [2.248, 2.813, 19.939], [7.428, 9.347, 21.812], [5.732, 7.718, 19.897], [7.62, 6.813, 19.481], [7.44, 7.794, 17.621], [5.67, 1.61, 23.581], [9.2, 5.402, 19.362], [2.174, 6.858, 23.57], [0.367, 6.618, 19.335], [5.675, 6.861, 23.573], [3.924, 5.566, 23.201], [6.193, 1.901, 16.051], [3.922, 4.093, 21.813], [9.173, 9.665, 23.633], [9.177, 1.608, 23.581], [1.969, 9.376, 18.398], [6.093, 4.025, 16.141], [2.773, 1.822, 16.026], [2.173, 1.606, 23.584], [9.35, 3.967, 17.712], [5.673, 4.42, 23.627], [3.821, 1.374, 19.452], [0.564, 2.819, 18.068], [6.018, 10.443, 16.546], [2.173, 2.976, 22.108], [0.425, 6.818, 21.618], [3.926, 6.818, 21.618], [2.178, 9.664, 23.628], [7.844, 10.202, 18.74], [9.178, 6.859, 23.575], [2.317, 3.763, 16.168], [2.094, 8.049, 19.981], [0.425, 1.566, 21.626], [2.1, 5.597, 19.681], [6.85, 5.362, 18.382], [9.173, 2.978, 22.107], [3.802, 6.898, 19.455], [3.922, 1.567, 21.626], [5.678, 8.23, 22.099], [0.156, 10.486, 18.364], [3.928, 0.313, 23.208], [3.93, 9.346, 21.814], [2.926, 0.452, 17.534], [7.278, 1.399, 19.518], [0.425, 4.093, 21.816], [2.619, 8.521, 12.565], [4.57, 7.901, 13.739], [0.652, 5.152, 15.12], [3.944, 2.674, 17.86], [9.214, 9.225, 17.624], [7.309, 2.517, 17.844], [1.236, 1.067, 15.02], [6.979, 5.945, 16.374], [6.662, 6.323, 14.365], [9.527, 1.521, 12.894], [3.838, 8.379, 18.09], [4.456, 1.683, 15.078], [5.565, 3.929, 18.192], [7.77, 3.945, 13.82], [6.388, 9.835, 14.091], [5.924, 9.288, 18.118], [5.454, 0.241, 19.447], [2.2, 0.216, 19.941]]}, "structure_after_r2SCAN": {"cell_angstrom": [10.5, 10.5, 29.0], "elements": "O O O Si O Si O Si O O O Si Si O Si O Si O O Si O O O Si Si O O O Si Si O Si O Si O Si O Si O Si O O Si O Si O O O O Si O O O O O O O O O O Si O Si O Si O O O O O Si O O O O O Hf O Hf Hf Hf Hf O O O O Hf O O Hf O O Hf O O Hf O O Hf O O O Hf O O O O Hf O Hf Hf O O O Hf O Hf O Hf O Hf O O Hf O O O O O O O O O O Hf Hf O Hf O Hf O O Hf O Sr O Sr O Sc O O Sc O O O O Sc Sr Sr Sc O O", "tags": "000101100101110000010110110111000110101010011011010010101100001101010001111121112211212122222212221121112121221222111212111222212112112122122112111111111111111111", "positions_angstrom": [[5.747, 2.725, 7.711], [1.735, 3.892, 5.742], [0.318, 4.396, 7.888], [6.136, 3.195, 9.206], [6.294, 5.914, 7.571], [4.59, 4.278, 11.526], [1.678, 3.508, 9.801], [0.259, 4.372, 6.261], [9.318, 0.576, 5.48], [9.848, 4.989, 13.104], [5.131, 6.697, 5.475], [9.717, 8.627, 11.097], [0.909, 4.853, 9.335], [3.02, 3.99, 11.872], [8.843, 1.992, 6.14], [10.344, 5.91, 5.858], [7.461, 5.685, 8.673], [9.013, 8.357, 6.12], [1.593, 8.544, 7.844], [6.914, 8.1, 10.523], [6.5, 4.325, 5.52], [5.73, 8.877, 9.733], [-0.083, 9.875, 11.927], [5.953, 2.95, 6.122], [1.691, 7.79, 9.252], [6.479, 7.894, 12.059], [3.918, 0.04, 8.707], [10.423, 5.322, 10.535], [10.456, 6.028, 12.054], [4.293, 8.973, 9.028], [9.634, 3.344, 5.651], [9.035, 6.769, 6.322], [1.346, 0.962, 8.513], [2.355, 2.74, 11.051], [3.642, 1.806, 10.736], [6.416, 5.857, 5.941], [0.384, 8.251, 10.042], [2.049, 9.017, 6.362], [6.237, 1.869, 10.126], [10.226, 0.905, 8.544], [7.162, 6.6, 9.956], [4.352, 7.884, 7.814], [3.193, 3.701, 6.47], [1.84, 6.195, 9.099], [5.548, 6.885, 13.005], [0.735, 9.336, 5.504], [3.047, 8.41, 10.003], [5.438, 3.057, 12.233], [9.304, 1.963, 7.71], [5.174, 1.6, 11.38], [8.743, 6.346, 7.895], [9.842, 10.011, 7.817], [1.311, 6.73, 12.596], [4.4, 3.028, 5.557], [8.269, 9.015, 10.456], [3.531, 5.275, 6.951], [5.027, 4.184, 9.929], [4.949, 5.744, 12.024], [7.236, 1.981, 5.805], [2.794, 10.474, 6.469], [9.833, 9.723, 6.217], [7.792, 6.409, 5.367], [10.297, 1.024, 11.638], [9.8, 1.081, 10.089], [3.943, 6.858, 6.577], [1.258, 1.755, 11.739], [7.516, 4.09, 8.99], [9.4, 7.321, 11.967], [2.828, 7.73, 5.764], [3.059, 2.506, 7.592], [2.815, 0.906, 7.822], [5.26, 0.238, 12.136], [8.618, 9.816, 15.4], [5.092, 2.715, 19.549], [7.075, 1.528, 14.294], [0.07, 7.889, 17.316], [-0.088, 5.534, 22.762], [8.382, 5.2, 15.981], [9.268, 1.077, 14.742], [0.028, 1.432, 19.103], [1.663, 8.198, 21.657], [6.911, 5.534, 22.762], [8.632, 2.38, 19.333], [8.752, 7.966, 19.437], [6.912, 6.786, 21.178], [8.988, 2.719, 15.732], [8.661, 8.197, 21.66], [0.089, 5.177, 17.405], [6.909, 4.062, 21.374], [5.158, 2.947, 21.664], [-0.09, 9.313, 21.374], [8.66, 4.386, 23.189], [6.912, 0.282, 22.768], [6.909, 1.536, 21.186], [3.62, 5.311, 17.848], [-0.089, 0.281, 22.768], [5.166, 9.635, 23.189], [1.661, 4.384, 23.192], [1.827, 4.13, 17.888], [1.747, 2.761, 19.55], [6.914, 9.315, 21.371], [5.224, 7.684, 19.461], [7.118, 6.759, 19.07], [6.927, 7.706, 17.188], [5.156, 1.578, 23.14], [8.714, 5.392, 19.045], [1.659, 6.826, 23.13], [-0.114, 6.588, 18.962], [5.161, 6.829, 23.132], [3.41, 5.534, 22.76], [5.648, 1.88, 15.532], [3.408, 4.061, 21.372], [8.659, 9.633, 23.192], [8.662, 1.576, 23.14], [1.481, 9.342, 17.93], [5.618, 4.008, 15.734], [2.23, 1.907, 15.69], [1.658, 1.574, 23.143], [8.962, 3.881, 17.413], [5.158, 4.388, 23.186], [3.313, 1.321, 19.03], [0.204, 2.711, 17.632], [5.485, 10.425, 16.086], [1.659, 2.944, 21.667], [-0.089, 6.786, 21.177], [3.411, 6.787, 21.176], [1.663, 9.632, 23.187], [7.312, 10.127, 18.288], [8.663, 6.827, 23.134], [1.814, 3.878, 15.815], [1.578, 8.034, 19.531], [-0.089, 1.534, 21.185], [1.637, 5.58, 19.329], [6.391, 5.253, 18.036], [8.659, 2.946, 21.666], [3.31, 6.88, 19.029], [3.408, 1.535, 21.185], [5.164, 8.198, 21.658], [-0.358, 10.411, 17.905], [3.413, 0.281, 22.767], [3.416, 9.314, 21.373], [2.468, 0.426, 17.133], [6.727, 1.318, 19.069], [-0.089, 4.061, 21.375], [2.608, 8.781, 12.556], [4.477, 7.87, 13.654], [0.475, 5.757, 15.062], [3.391, 2.669, 17.471], [8.704, 9.092, 17.272], [6.602, 2.346, 17.39], [0.751, 0.931, 14.785], [6.583, 5.85, 16.035], [6.566, 6.224, 14.047], [9.29, 1.592, 12.733], [3.323, 8.321, 17.62], [3.845, 1.75, 14.66], [5.084, 3.851, 17.753], [7.792, 3.924, 13.674], [6.426, 9.654, 13.933], [5.396, 9.246, 17.638], [4.929, 0.167, 19.007], [1.681, 0.156, 19.501]]}, "run_times": ["melt and quench of 2 cells with the learned potential PET-MAD, 64 runs (162 atoms): 1,805 to 4,701 s each on 4 vCPUs (AMD EPYC, Intel Xeon).", "r²SCAN relaxation, 128 runs (162 atoms): 118 to 1,779 s each on 16 vCPUs (AMD EPYC, Intel Xeon).", "HSE06 single point, 4 runs (162 atoms): 430 to 992 s each on 16 vCPUs (AMD EPYC, Intel Xeon)."]}